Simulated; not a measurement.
{"formula": "Y5Mo2O12", "space_group": "Pmn2_1", "property": "electric field gradients and quadrupole couplings", "method": {"name": "r²SCAN+U (U = 2.7 eV on Mo)", "program": "dft", "known_error": "In our tests on 74 crystals, none a known magnet or with a U, 83 quadrupole couplings lay typically 10% from the measured ones, but small ones can be far off, and in four salts with nearly degenerate d orbitals Fe's Mössbauer splittings were mostly 1.6 to 3 times too large."}, "notes": ["The gradients are for atoms at rest. Vzz is the tensor's principal value of largest size. A coupling is the size of eQVzz/h, for the isotope's tabulated quadrupole moment Q (Stone, IAEA, INDC(NDS)-0833, 2021). A site's number counts its element's sites in the structure's order.", "The gradients are those of the magnetic state, whose order, uneven filling of the orbitals or slight distortion can give a site a gradient or an asymmetry that the structure's symmetry forbids. Where it makes a site's atoms differ, the largest is given. An NQR line leaves out the hyperfine field of that order, which would split it.", "The remaining notes are on the crystal's structure and ground state.", "The gap in r²SCAN+U may be too narrow, but a U on Mo or W can also open a gap in a crystal that is really a metal.", "r²SCAN+U can choose the wrong magnetic order, or give one to a crystal that really has none.", "With a U, an order of the d orbitals can distort a crystal far more than it really does."], "caution": "Some of these results are doubtful; see the notes after them.", "structure": {"cell": {"a": 11.67, "b": 7.472, "c": 5.772}, "sites": [["Y", "2a", 0, 0.1232, 0], ["Y", "4b", 0.1876, 0.3544, 0.4943], ["Y", "4b", 0.1947, 0.8887, 0.5014], ["Mo", "2a", 0, 0.621, 0.7604], ["Mo", "2a", 0, 0.6279, 0.209], ["O", "2a", 0, 0.4242, 0.9853], ["O", "2a", 0, 0.4377, 0.4829], ["O", "2a", 0, 0.8044, 0.4912], ["O", "2a", 0, 0.8278, 0.9914], ["O", "4b", 0.1531, 0.1207, 0.2496], ["O", "4b", 0.1565, 0.1249, 0.7465], ["O", "4b", 0.1591, 0.6253, 0.2508], ["O", "4b", 0.1685, 0.6265, 0.732]], "relaxed_in": "r²SCAN+U (U = 2.7 eV on Mo)", "starting_structure": "a calculated one from the Open Quantum Materials Database"}, "values": {"sites": {"Y1": {"Vzz_1e21_V_per_m2": 7.79, "asymmetry": 0.37}, "Y2": {"Vzz_1e21_V_per_m2": -2.87, "asymmetry": 0.91}, "Y3": {"Vzz_1e21_V_per_m2": -3.24, "asymmetry": 0.99}, "Mo1": {"Vzz_1e21_V_per_m2": 10.9, "asymmetry": 0.37, "isotope": "95Mo", "quadrupole_coupling_size_MHz": 5.81, "highest_NQR_line_MHz": 1.7}, "Mo2": {"Vzz_1e21_V_per_m2": -1.92, "asymmetry": 0.67, "isotope": "95Mo", "quadrupole_coupling_size_MHz": 1.02, "highest_NQR_line_MHz": 0.286}, "O1": {"Vzz_1e21_V_per_m2": 2.96, "asymmetry": 0.21, "Vzz_axis": "at 65° to its shortest bond (to Mo)", "isotope": "17O", "quadrupole_coupling_size_MHz": 1.83, "highest_NQR_line_MHz": 0.545}, "O2": {"Vzz_1e21_V_per_m2": 2.91, "asymmetry": 0.93, "Vzz_axis": "along c", "isotope": "17O", "quadrupole_coupling_size_MHz": 1.8, "highest_NQR_line_MHz": 0.481}, "O3": {"Vzz_1e21_V_per_m2": 2.74, "asymmetry": 0.31, "Vzz_axis": "at 50° to its shortest bond (to Mo)", "isotope": "17O", "quadrupole_coupling_size_MHz": 1.69, "highest_NQR_line_MHz": 0.499}, "O4": {"Vzz_1e21_V_per_m2": 3.43, "asymmetry": 0.97, "isotope": "17O", "quadrupole_coupling_size_MHz": 2.12, "highest_NQR_line_MHz": 0.564}, "O5": {"Vzz_1e21_V_per_m2": -1.0, "asymmetry": 0.4, "Vzz_axis": "at 22° to its shortest bond (to Y)", "isotope": "17O", "quadrupole_coupling_size_MHz": 0.62, "highest_NQR_line_MHz": 0.181}, "O6": {"Vzz_1e21_V_per_m2": -1.02, "asymmetry": 0.29, "Vzz_axis": "at 22° to its shortest bond (to Y)", "isotope": "17O", "quadrupole_coupling_size_MHz": 0.629, "highest_NQR_line_MHz": 0.186}, "O7": {"Vzz_1e21_V_per_m2": -2.46, "asymmetry": 0.2, "Vzz_axis": "at 47° to its shortest bond (to Mo)", "isotope": "17O", "quadrupole_coupling_size_MHz": 1.52, "highest_NQR_line_MHz": 0.454}, "O8": {"Vzz_1e21_V_per_m2": -3.04, "asymmetry": 0.31, "Vzz_axis": "at 90° to its shortest bond (to Mo)", "isotope": "17O", "quadrupole_coupling_size_MHz": 1.88, "highest_NQR_line_MHz": 0.554}}}, "ground_state": {"method": "r²SCAN+U", "program": "dft", "energy_above_hull_meV_per_atom": 0, "magnetic_order": "antiferromagnetic"}, "notes_on_the_results": {"notes": ["By Löwdin's projections, O1's p orbital along the axis of Vzz holds 1.59 electrons, and the two across it 1.66 each on average; O4's p orbital along the axis of Vzz holds 1.58 electrons, and the two across it 1.67 each on average; O8's p orbital along the axis of Vzz holds 1.72 electrons, and the two across it 1.64 each on average. These counts move charge from anions to cations, so they compare only between sites with like neighbours, and to about 0.03 electron. In our tests an imbalance of under 0.2 electron followed the gradient poorly.", "Where the asymmetry is near 1, Vzz's sign and axis say little.", "The remaining notes are on the crystal's structure and ground state.", "The crystal's relaxation began in space group Pmmn with 38 atoms in the primitive cell, and didn't keep that symmetry.", "The electrons with a U may settle in several states, and this is the lowest that a search found in this cell.", "A U works against bonds between atoms of Mo or W, and favours moments in their place: in our tests with r²SCAN, it removed the pairs of MoO₂'s measured structure, and took the real La₂Mo₂O₇ from 9 to 67 meV per atom above the hull. Here such atoms have moments and lie near enough to bond, so those moments, the structure and any gap may be false."]}, "run_times": {"this_property": ["r²SCAN+U single point with electric field gradients (38 atoms, 80 k-points, spin-polarised): 3.2 min on 16 vCPUs (AMD EPYC).", "r²SCAN+U single point (38 atoms, 80 k-points, spin-polarised): 3.2 min on 16 vCPUs (AMD EPYC).", "Together these used 1.7 vCPU-hours."]}}